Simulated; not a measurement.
{"formula": "Na5TbMo4O16", "space_group": "I4_1/a", "property": "relaxed structure and formation energy", "method": {"name": "r²SCAN", "program": "our DFT code", "known_error": "On compounds of trivalent lanthanides with 4f in the core in our tests, it missed measured volumes by 1.5% and five formation enthalpies by 0.1 eV per atom on average. Its competing phases and elements may have used any of our builds. Put on one zero, their energies agreed within 0.13 meV per atom in nine of ten, but about one magnetic run in fifty ended in another state."}, "notes": ["A learned potential took the relaxation's first steps, and DFT finished it. No distortion of lower symmetry was looked for, except any that an order of spins or orbitals brings, so the crystal may be unstable against one.", "The hull is built from a list of measured and predicted phases of these elements, in the same method. Most of those were relaxed by a learned potential and then loosely by DFT, which in a few left the potential's cell as it was.", "A label such as Na1 counts that element's sites, in the structure's order.", "The formation energy is relative to bcc Na, hcp Tb (taken without spin, though weak 5d moments would lower that metal by about 20 meV per atom in r²SCAN with 4f frozen), bcc Mo and O₂ molecules.", "Our list of phases has no other structure of this formula, so none was compared.", "Tb is calculated as trivalent, with its 4f electrons held in the core, so their moment and levels are left out. Its PAW file is pslibrary's, regenerated with an added f projector that was set by agreement with VASP.", "Holding 4f in the core leaves false steps in formation energy from one lanthanide to the next. In our tests against measurement, and relative to La₂O₃, the sesquioxides in plain r²SCAN are bound too weakly by 0.4 eV for each Pr, 0.25 for Nd and 0.1 for Sm, and too strongly by up to 0.1 for Tb to Er and 0.2 for Tm. Gd's and Lu's, with 4f in the valence, are 0.15 and 0.2 too weak on that scale. The steps are smaller in alloys. The energy above the hull mostly cancels these steps. A frozen 4f shell overstates the lanthanides' contraction. In our r²SCAN tests against measured cells, insulators' volumes were typically 2% too large with Pr or Nd and 1 to 2% too small with Dy to Tm, against 0.5% too large with Y, La or Lu. Tb's filled 4f level can really lie above the anions' bands, and narrow the gap greatly. Tb₂O₃'s measured optical gap is 3.8 eV (quoted by Gillen et al., arXiv:1208.0503), while in our test HSE06 gave 5.1 with Tb's 4f shell frozen.", "The gap in r²SCAN is usually too narrow, unless a real 4f level lies inside it."], "values": {"formation_energy_eV_per_atom": -2.423, "energy_above_hull_meV_per_atom": 0, "band_gap_eV": 4.3, "gap_is_direct": true, "least_direct_gap_eV": 4.3, "density_g_per_cm3": 4.12, "volume_Å3_per_atom": 14.16, "magnetic_order_without_4f_moments": "none", "dimensions_of_bonding": 3, "is_polar": false, "nearest_neighbours_Å": {"Mo–O": 1.74, "Na–O": 2.29, "Tb–O": 2.37}, "neighbours": {"Na1": "4 O at 2.42 Å [NaO₄ tetrahedron, angles 91 to 120°]", "Na2": "6 O at 2.29 to 2.50 Å", "Tb": "8 O at 2.37 Å [TbO₈ triangular dodecahedron]", "Mo": "4 O at 1.74 to 1.80 Å [MoO₄ tetrahedron, angles 106 to 114°]", "O1": "1 Mo at 1.77 Å and 3 Na (1 at 2.39, 1 at 2.42 and 1 at 2.50 Å)", "O2 and O3": "1 Mo at 1.78 to 1.80 Å, 1 Tb at 2.37 Å and 1 Na at 2.34 to 2.40 Å", "O4": "1 Mo at 1.74 Å and 2 Na at 2.29 and 2.43 Å"}, "shortest_distances_of_other_pairs_Å": {"Na–Mo": 3.5, "Na–Na": 3.59, "Na–Tb": 3.67, "Tb–Mo": 3.78, "Mo–Mo": 3.95}, "lowest_mixture_of_other_formulas": [{"formula": "Na2MoO4", "space_group": "Fd-3m", "share_of_atoms": 0.538, "formation_energy_eV_per_atom": -2.239, "structure_is_from": "the Materials Project"}, {"formula": "NaTbMo2O8", "space_group": "I-4", "share_of_atoms": 0.462, "formation_energy_eV_per_atom": -2.633, "structure_is_by_analogy": true}], "energy_above_that_mixture_meV_per_atom": -2}, "measured": ["Measured at an unlisted temperature: a = 11.409 Å and c = 11.453 Å (Kristallografiya 25, 254, 1980; COD 1529836). The relaxed volume is 1.2% smaller. In the measured cell, the relaxed fractional coordinates put every atom within 0.08 Å of its measured place.", "Measured: volume 14.33 Å³/atom (diffraction)."], "structure": {"origin_choice": 2, "cell": {"a": 11.396, "c": 11.337}, "sites": [["Na", "4a", 0, 0.25, 0.125], ["Na", "16f", 0.1209, 0.0458, 0.8436], ["Tb", "4b", 0, 0.25, 0.625], ["Mo", "16f", 0.0937, 0.0682, 0.3623], ["O", "16f", 0.0302, 0.3981, 0.275], ["O", "16f", 0.0611, 0.363, 0.7897], ["O", "16f", 0.0829, 0.4299, 0.5614], ["O", "16f", 0.1803, 0.4655, 0.9809]], "relaxed_in": "r²SCAN", "before_relaxation": {"source": "a measured one from the Crystallography Open Database", "space_group": "I4_1/a", "origin_choice": 2, "cell": {"a": 11.409, "c": 11.453}, "sites": [["Na", "4a", 0, 0.25, 0.125], ["Na", "16f", 0.1208, 0.0462, 0.8439], ["Tb", "4b", 0, 0.25, 0.625], ["Mo", "16f", 0.0942, 0.0693, 0.3618], ["O", "16f", 0.0309, 0.3991, 0.2758], ["O", "16f", 0.0609, 0.3617, 0.7894], ["O", "16f", 0.085, 0.4307, 0.5639], ["O", "16f", 0.1742, 0.4637, 0.98]]}}, "notes_on_the_results": {"notes": ["Through its 4 O, Na1 shares corners with 8 Na (Na–O–Na 99 to 116°) and 4 Mo. Through its 6 O, Na2 shares edges with 2 Na and 1 Tb, and corners with 2 Na (Na–O–Na 99 to 116°) and 6 Mo. Through its 8 O, Tb shares edges with 4 Na, and corners with 8 Mo. Through its 4 O, Mo shares corners with 7 Na and 2 Tb.", "The relaxed crystal is itself among the listed phases, one from the Materials Project, and the Materials Project or the COD lists a sample in its space group.", "No moments survive from a start with parallel spins.", "The band gap is direct, at Γ."]}, "run_times": {"relaxation_and_ground_state": ["The learned potential PET-OMat, first guess at the structure, which DFT may not use (52 atoms): 18 s on 4 vCPUs (AMD EPYC).", "Our DFT code, r²SCAN single point, 2 runs (52 atoms): 15 s (16 k-points, spin-polarised) and 16 s (4×4×4 k-mesh) on 16 vCPUs (AMD EPYC).", "Our DFT code, r²SCAN relaxation (52 atoms, 16 k-points, 6 steps): 16 s on 16 vCPUs (AMD EPYC).", "Our DFT code, r²SCAN single point with band energies, 2 runs (52 atoms, 16 k-points): 10 s (bands at 3 k-points) and 20 s (bands at 33 k-points) on 16 vCPUs (AMD EPYC).", "Together these used 22 vCPU-minutes."]}}